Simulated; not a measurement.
{"formula": "Y4RuIr2", "space_group": "R-3m", "property": "Bader charges", "method": {"name": "r²SCAN, with Bader's analysis of the density", "program": "our DFT code", "known_error": "In our tests on over 100 crystals, our DFT code's and VASP's mean charges of an element differed by 0.01 e in the median, and by about 0.3 e at most, in perchlorates, where our DFT code's match a calculation with all the electrons."}, "notes": ["A Bader charge is not an oxidation state: in a salt it's usually smaller, and in an alloy it also counts how the atoms share the space.", "Our own script averages the atoms' charges, and gives any maximum of the density on a bond between two like atoms of a non-metal or metalloid to those atoms.", "Electrons between the atoms, as in an electride, count as an atom's unless the density has a maximum there.", "The values leave out spin–orbit coupling."], "structure": {"cell": {"a": 4.803, "c": 23.44}, "sites": [["Y", "6c", 0, 0, 0.125], ["Y", "6c", 0, 0, 0.3758], ["Ru", "3a", 0, 0, 0], ["Ir", "6c", 0, 0, 0.2504]], "relaxed_in": "r²SCAN", "starting_structure": "a calculated one from the Alexandria database"}, "values": {"mean_charges_e": {"Y": 1.56, "Ru": -1.38, "Ir": -2.42}, "mean_basin_volumes_Å3": {"Y": 15.8, "Ru": 23.8, "Ir": 34.5}}, "ground_state": {"method": "r²SCAN", "program": "our DFT code", "energy_above_hull_meV_per_atom": 19, "magnetic_order": "none"}, "run_times": {"this_property": ["Our DFT code, r²SCAN single point with Bader charges (7 atoms, 700 k-points): 19 s on 4 vCPUs (AMD EPYC)."]}}